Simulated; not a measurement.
{"formula": "Mn3PdAl4", "space_group": "Pmmm", "property": "magnetocrystalline anisotropy and orbital moments", "method": {"name": "r²SCAN with spin–orbit coupling, in the projected form, by second variation, summed by tetrahedra", "program": "dft", "known_error": "On 20 ferromagnetic metals in our tests, given their measured structures and orders, it had the measured easy direction for 16 and the anisotropy constant within a factor of two for 10, but another order can reverse its sign. r²SCAN has no unique form for spins that can tilt. On 60 random magnets with small cells, in the DFT code but with smearing, older PAW data and coarser k-meshes, the spin–orbit part in its multicollinear form, which we trust less, differed from the projected form's by a median of 21%, and had the other sign for 6. In the projected form, second variation came within 10% of self-consistent runs for 56 of the 58 of those that had both."}, "notes": ["The anisotropy is for 0 K, and includes the dipolar energy. We haven't tested the orbital moments against measurements.", "The remaining notes are on the crystal's structure and ground state.", "r²SCAN can give a metal moments that are too large, or that the real one lacks, and can choose the wrong order.", "r²SCAN's large moments on Mn made several metals' volumes over 5% too large in our tests."], "structure": {"cell": {"a": 3.421, "b": 4.029, "c": 8.098}, "sites": [["Mn", "1a", 0, 0, 0], ["Mn", "2r", 0, 0.5, 0.2443], ["Pd", "1c", 0, 0, 0.5], ["Al", "1f", 0.5, 0.5, 0], ["Al", "1h", 0.5, 0.5, 0.5], ["Al", "2s", 0.5, 0, 0.2483]], "relaxed_in": "r²SCAN", "starting_structure": "a calculated one from the Alexandria database"}, "values": {"anisotropy_constant_MJ_per_m3": 0.023, "anisotropy_energy_meV_per_magnetic_atom": 0.0053, "easy_axis": "a", "hard_axis": "c", "direction_is_clear_of_the_k_point_error": true, "orbital_moments_μB": {"spins along a": {"Mn1": 0.02, "Mn2": 0.015, "Pd": 0.011}, "spins along b": {"Mn1": 0.01, "Mn2": 0.014, "Pd": 0.016}}}, "ground_state": {"method": "r²SCAN", "program": "dft", "energy_above_hull_meV_per_atom": 38, "magnetic_order": "antiferromagnetic"}, "notes_on_the_results": {"notes": ["In the calculated order, spins are parallel out to 2.82 Å, and opposed in all of the Mn1–Mn1 pairs at 3.42 Å and in all of the Mn2–Mn2 pairs at 3.42 Å. An element's sites are numbered as they come in the structure. The real crystal's pattern can be another.", "Spin–orbit coupling is added to the collinear state by second variation. In r²SCAN the spin moments within atomic spheres are Mn1 ±3.14, Mn2 ±3.16, Pd ±0.12 μB.", "The easiest direction is a. Spins along b cost 0.0053 meV per magnetic atom more, and along c, the hardest, 0.0340. The barrier between the first two is K = 0.0228 MJ/m³, to within about 0.0107 from the k-points and how they are summed.", "In meV per magnetic atom, the energy along b less that along a is made of +0.125 from spin–orbit coupling in second variation with smearing, +0.000 from removing the smearing and −0.119 from the dipolar fields between the atoms (without a sample's shape). Half the change in each element's spin–orbit energy is Mn +0.078, Pd +0.049, Al −0.002. That splits what two elements cause together equally between them, and would add up to the first part if second order were exact.", "Orbital moments are means over a site's atoms, projected on orthogonalised (Löwdin) atomic orbitals, in second variation, and positive where parallel to the atom's spin.", "The dipolar part is summed over the spin density of the run without spin–orbit coupling. It leaves out each atom's field on itself, taking an atom to be all the points that lie nearest to it. With touching spheres as the atoms, it would be −0.117 meV per magnetic atom, in place of −0.119.", "In its projected form, r²SCAN sees the spin density only along the direction that is being tested, so a tilt of the spins away from that direction has no exchange field.", "The finest k-mesh has 2,000 points. The directions' energies are summed on it by tetrahedra, which have no smearing but converge more slowly with the k-mesh. The density, the spin and orbital moments and the elements' shares have a Gaussian smearing of 0.1 eV. The PAW data and the cutoff, of 528 eV, are the defaults of the DFT code."]}, "run_times": {"this_property": ["r²SCAN single point (16 atoms, 250 k-points, spin-polarised): 31 s on 8 vCPUs (Intel Xeon).", "NumPy and SciPy, dipolar sum over the spin density: 7 s on 8 vCPUs (Intel Xeon).", "r²SCAN single point with force-theorem magnetic anisotropy, continued from the converged state (16 atoms, 250 k-points, 2,000-point k-mesh for the non-self-consistent bands, spin-polarised): 4.3 min on 8 vCPUs (Intel Xeon).", "Together these used 40 vCPU-minutes."]}}